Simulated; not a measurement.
{"formula": "Sr5Si2N6", "space_group": "C2/m", "property": "band gap under pressure", "method": {"name": "r²SCAN, from cells of slightly less and more volume with the shape and atoms relaxed, at 0 K", "program": "dft", "known_error": "In our tests of r²SCAN on nine mostly stiff crystals without moments, the gap's dE/d ln V was on average 1.0 eV from the measured one and its dE/dP 7 meV per GPa, though a soft crystal's error per GPa can be many times that."}, "notes": ["The remaining notes are on the crystal's structure and ground state.", "The gap in r²SCAN is typically 20 to 30% too narrow, by our tests."], "caution": "Some of these results are doubtful; see the notes after them.", "values": {"gap_slope_with_pressure_meV_per_GPa": 62.6, "gap_slope_with_log_volume_eV": -5.25, "least_direct_gap_slope_with_log_volume_eV": null, "hydrostatic_bulk_modulus_GPa": 83.9}, "structure": {"cell": {"a": 6.623, "b": 10.349, "c": 12.771, "beta": 100.88}, "sites": [["Sr", "4g", 0, 0.1879, 0], ["Sr", "4h", 0, 0.2352, 0.5], ["Sr", "4i", 0.0945, 0, 0.7029], ["Sr", "8j", 0.0589, 0.3274, 0.7639], ["Si", "4i", 0.3334, 0, 0.4306], ["Si", "4i", 0.3533, 0, 0.9263], ["N", "4i", 0.3671, 0, 0.0677], ["N", "4i", 0.3932, 0, 0.5767], ["N", "8j", 0.2103, 0.1394, 0.3736], ["N", "8j", 0.247, 0.1417, 0.8648]], "relaxed_in": "r²SCAN", "starting_structure": "a guess, made by putting other elements into another crystal's structure, and relaxing or resizing it with learned potentials"}, "ground_state": {"method": "r²SCAN", "program": "dft", "energy_above_hull_meV_per_atom": 21, "band_gap_eV": 2.35, "magnetic_order": "none"}, "notes_on_the_results": {"notes": ["With 2% less and more volume (steps of 0.02 in ln V), and the shape and atoms relaxed, the pressure changes by +1.74 and −1.61 GPa, which is a bulk modulus of 83.9 GPa. Each 1% of volume changes a by 0.35%, b by 0.46% and c by 0.15%, and the angles too.", "The r²SCAN gap changes by +103 meV when squeezed and by −107 meV when stretched, so dE/d ln V is −5.25 eV and dE/dP is 62.6 meV per GPa.", "The least direct gap changes by +75 meV when squeezed and by −107 meV when stretched. Those make no single slope. The squeezed side alone gives a dE/d ln V of −3.76 eV and the stretched side −5.36, and neither counts as a result.", "The remaining notes are on the crystal's structure and ground state.", "The crystal lies 21 meV per atom above another structure of this formula, one from the Materials Project in space group C2/c."]}, "run_times": {"this_property": ["r²SCAN relaxation in a fixed cell, 9 runs (26 atoms, 108 k-points): from 15 s (1 step) to 47 s (4 steps) on 16 vCPUs (Intel Xeon), summing to 4.7 min.", "r²SCAN single point with band energies, 3 runs (26 atoms, 32 k-points): from 11 s to 15 s (both of those: bands at 34 k-points) on 16 vCPUs (Intel Xeon), summing to 40 s.", "Together these used 86 vCPU-minutes."]}}